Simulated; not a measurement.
{"material": "amorphous Ga₁₉Te₈₁", "family": "infrared chalcogenide glasses", "design": {"base": "Te", "second": "Ga", "second_percent": 19, "third": null, "third_percent": 0, "fourth": null, "fourth_percent": 0}, "nominal_atomic_percent": {"Ga": 19.0, "Te": 81.0}, "method": "One cell of this glass. A learned potential (a NEP) made a melt of about 100 atoms at 1400 K. The DFT code then cooled it on r²SCAN+rVV10's own forces, from 1200 to 300 K at 14 K/ps under 0.3 GPa, at Γ, with large-core PAW datasets, a cutoff of 300 eV, a smearing of 0.15 eV, steps of 12 fs and a loose convergence of the electrons. It then relaxed the atoms and the volume at 0 K, with its usual datasets. One cell's values scatter about the glass's. The load was chosen to bring six trial glasses near their measured densities when a learned potential cooled them. So fast a quench leaves more disorder than a real glass has, and the composition may really crystallise or unmix. The DFT code calculated the cells in r²SCAN+rVV10 at Γ, without spin. A cell counts as relaxed if no force is over 0.15 eV/Å. A learned potential proposes how the ions follow a strain or a field, and directions in which it slides are pinned. That can leave one cell's modulus a fifth too high. The moduli are Voigt's averages, an upper bound. Neighbours are counted within 0.4 Å of the sum of their covalent radii but not across four-membered rings, and their means are over the atoms. The mean bond length averages each kind of bond's median. The formation energy is from the elements' crystals, in the same build and at the same cutoff but on their own k-meshes, with no correction. The electrons' responses are plain r²SCAN's. ε∞ and the Born charges are by perturbation theory, on a shifted 2×2×2 mesh. The spectrum is the DFT code's, of independent electrons on a 2×2×2 mesh, with the empty bands raised by HSE06's shift. Tauc's line is fitted where α is 100,000 to 400,000 per cm. The index is at 1550 nm, from that spectrum alone. The index leaves out the defects' absorption, below the Tauc gap or under 0.25 eV in r²SCAN. From that cut up to the foot of the range of Tauc's fit, or to 0.2 eV above the cut if that is higher, ε₂ is capped by a curve of Tauc's form, (1 − cut/E)², which is scaled to meet the spectrum there, so that ε₂ falls to zero with no step. That shape is a choice. The cut, and the share of ε₂ that the cap keeps, are the whole glass's. A nearly gapless cell's index can be a fifth from the others'. In plain r²SCAN this cell's gap is 0.47 eV at Γ, but 0.32 eV on the spectrum's mesh, so a gap at Γ overstates its band gap.", "check_against_measurements": "None of these values has been checked against measurements.", "atoms_in_the_cell": {"Ga": 18, "Te": 79}, "density_g_per_cm3": 5.548, "youngs_modulus_gpa": null, "mean_coordination": 2.68, "mean_bond_length_angstrom": 2.724, "formation_energy_ev_per_atom": -0.075, "static_dielectric_constant": 25.198, "refractive_index": 3.967, "tauc_gap_ev": 0.757, "bulk_modulus_gpa": null, "shear_modulus_gpa": null, "electronic_dielectric_constant": 14.615, "hse06_gap_between_levels_at_gamma_ev": 0.708, "failures": [], "structure_relaxed_by_dft": {"cubic_cell_side_angstrom": 15.026, "positions_angstrom": {"Ga": [[1.074, 4.238, 2.982], [3.06, 14.188, 1.931], [9.171, 14.637, 1.472], [0.256, 7.108, 9.064], [11.418, 0.108, 8.555], [14.793, 13.652, 6.756], [1.941, 6.03, 6.023], [12.073, 9.397, 0.368], [1.208, 12.876, 8.582], [3.013, 12.925, 5.28], [10.668, 12.315, 9.574], [3.047, 2.26, 14.588], [0.984, 1.686, 8.991], [4.432, 0.212, 10.667], [8.751, 6.438, 12.141], [3.924, 6.206, 2.955], [12.553, 9.306, 6.94], [0.44, 9.693, 13.606]], "Te": [[11.123, 5.822, 6.454], [9.209, 6.668, 14.703], [10.525, 2.066, 4.533], [13.521, 7.416, 10.927], [3.932, 10.71, 14.419], [10.6, 5.047, 10.882], [6.969, 11.626, 14.943], [3.118, 0.45, 5.913], [4.654, 2.076, 12.5], [3.759, 7.421, 7.357], [6.9, 9.073, 3.74], [8.397, 1.82, 6.244], [8.503, 3.394, 10.116], [9.181, 13.254, 14.258], [7.886, 1.958, 1.097], [12.199, 13.93, 6.207], [3.171, 4.953, 14.558], [3.057, 13.664, 14.339], [6.593, 0.841, 4.399], [0.072, 5.061, 7.522], [14.303, 13.389, 14.02], [0.546, 12.232, 4.634], [0.995, 7.854, 4.381], [12.589, 5.68, 2.311], [6.497, 5.309, 11.606], [3.026, 4.413, 11.28], [10.256, 11.37, 3.166], [5.455, 1.758, 8.797], [11.814, 7.995, 4.8], [8.945, 14.209, 8.977], [11.966, 6.98, 14.173], [1.539, 10.288, 0.878], [6.476, 8.607, 9.303], [0.168, 7.131, 13.147], [3.328, 11.494, 7.554], [12.136, 0.089, 13.96], [13.68, 9.697, 2.371], [11.037, 8.058, 8.73], [0.138, 9.37, 7.44], [12.604, 12.449, 2.196], [5.8, 14.133, 14.053], [12.29, 2.521, 8.158], [0.446, 1.193, 6.382], [9.682, 2.611, 14.039], [1.509, 6.55, 1.802], [6.999, 5.075, 5.202], [13.959, 2.582, 10.345], [5.408, 8.383, 0.283], [2.695, 7.176, 9.988], [8.916, 1.165, 11.808], [7.87, 9.095, 11.756], [14.856, 2.336, 1.512], [11.047, 11.511, 6.971], [11.704, 0.303, 1.717], [9.873, 3.764, 2.444], [4.14, 8.49, 4.256], [4.047, 1.585, 1.833], [0.535, 14.291, 2.782], [3.146, 3.35, 8.656], [8.255, 13.624, 3.676], [9.545, 9.584, 1.112], [1.845, 14.662, 10.431], [4.467, 12.436, 3.233], [7.901, 6.586, 3.089], [8.461, 6.38, 7.106], [5.263, 7.77, 12.624], [3.162, 4.158, 4.579], [1.98, 10.713, 11.708], [5.809, 13.153, 11.348], [5.544, 5.187, 1.163], [10.579, 10.008, 10.811], [12.624, 13.803, 10.449], [14.865, 11.037, 9.94], [13.069, 10.898, 13.347], [13.772, 4.018, 4.195], [5.771, 12.836, 8.128], [13.407, 4.28, 0.017], [0.622, 1.597, 13.908], [7.244, 10.524, 7.565]]}}, "notes_on_the_results": {"why_null": "Values of youngs_modulus_gpa, bulk_modulus_gpa and shear_modulus_gpa that aren't known to be sound are left out."}, "run_times": ["melt and quench on a learned NEP in LAMMPS, and an anneal on PET-MAD-S 1.6, of which only 4 hot melts are used here, 6 runs (97 to 104 atoms): 1,114 to 1,553 s each on 4 vCPUs (AMD EPYC).", "r²SCAN+rVV10 dynamics in the DFT code, for one of a quench's four stages, 16 runs (97 to 104 atoms): 153 to 231 s each on one H100.", "r²SCAN+rVV10 relaxation, 4 runs (97 to 104 atoms): 105 to 143 s each on 8 vCPUs (AMD EPYC).", "r²SCAN optical spectrum and HSE06 levels in the DFT code, 4 runs (97 to 104 atoms): 135 to 716 s each on 16 vCPUs (AMD EPYC, Intel Xeon).", "r²SCAN+rVV10 elastic constants in the DFT code, with the ions' moves proposed by the learned potential PET-MAD-S 1.6, 4 runs (97 to 104 atoms): 250 to 297 s each on 16 vCPUs (AMD EPYC).", "r²SCAN response to a field in the DFT code, 3 runs (97 to 104 atoms): 26 to 35 s each on one H100.", "r²SCAN+rVV10 force constants in the DFT code, along moves proposed by the learned potential PET-MAD-S 1.6, 3 runs (97 to 104 atoms): 182 to 285 s each on 16 vCPUs (Intel Xeon)."]}